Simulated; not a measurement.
{"formula": "Ti3Sn", "space_group": "Cmcm", "property": "magnetic moments under pressure", "method": {"name": "r²SCAN, from cells of slightly less and more volume with the shape and atoms relaxed, at 0 K", "program": "dft", "known_error": "In our tests of r²SCAN on three strongly magnetic metals, the net moment's fall with pressure was within 12% of the measured one in two of them, but three times too small in YFe₂, and in 29 crystals whose d ln m/d ln V was 1 or more, another meta-GGA found no magnetic order in half, and typically differed by a factor of two in the rest."}, "notes": ["The values leave out spin–orbit coupling.", "The remaining notes are on the crystal's structure and ground state.", "r²SCAN can give a metal moments that are too large, or that the real one lacks, and can choose the wrong order."], "caution": "The crystal's structure or ground state is in some doubt; see the notes after the results.", "values": {"log_moment_slope_with_log_volume": 3.33, "hydrostatic_bulk_modulus_GPa": 109}, "structure": {"cell": {"a": 5.736, "b": 10.628, "c": 4.739}, "sites": [["Ti", "4c", 0, 0.1826, 0.25], ["Ti", "8g", 0.2365, 0.9283, 0.25], ["Sn", "4c", 0, 0.6667, 0.25]], "relaxed_in": "r²SCAN", "starting_structure": "a calculated one from the Materials Project"}, "ground_state": {"method": "r²SCAN", "program": "dft", "energy_above_hull_meV_per_atom": 5, "magnetic_order": "antiferromagnetic"}, "notes_on_the_results": {"notes": ["With 2% less and more volume (steps of 0.02 in ln V), and the shape and atoms relaxed, in the same magnetic order, the pressure changes by +2.28 and −2.09 GPa, which is a bulk modulus of 109 GPa. Each 1% of volume changes a by 0.32%, b by 0.37% and c by 0.31%.", "The integral of the spin density's size, which is 0.62 μB per atom, changes by −6.63% when squeezed and by +6.67% when stretched, so d ln m/d ln V is 3.33.", "The remaining notes are on the crystal's structure and ground state.", "The crystal lies 5 meV per atom above another structure of this formula, one built by analogy in space group Pm-3n.", "In its magnetic order, a distortion strains the crystal by up to 0.9% and shifts atoms by up to 0.08 Å, which is averaged out in the structure that is given."]}, "run_times": {"this_property": ["r²SCAN relaxation in a fixed cell, 9 runs (16 atoms, 320 k-points, spin-polarised): from 2.4 min (3 steps) to 10 min (4 steps) on 16 vCPUs, summing to 38 min."]}}